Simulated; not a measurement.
{"formula": "EuBO3", "space_group": "P-1", "property": "relaxed structure and formation energy", "method": {"name": "r²SCAN", "program": "dft", "known_error": "On oxides and halides in our tests, it missed measured formation enthalpies by 0.07 eV per atom and volumes by 1% on average. Its competing phases and elements may have used one too. Put on one zero, their energies agreed within 0.13 meV per atom in nine of ten, but about one magnetic run in fifty ended in another state."}, "notes": ["The hull is built from a list of measured and predicted phases of these elements, in the same method. Most of those were relaxed by a learned potential and then loosely by DFT, which in a few left the potential's cell as it was.", "A label such as Eu1 counts that element's sites, in the structure's order.", "A real form can lie above another if it is made at high pressure or temperature. DFT can also misrank two forms, as r²SCAN puts rutile above anatase, and hcp Co above bcc.", "r²SCAN puts Eu's filled 4f levels too high, which narrows the gap of a compound of divalent Eu or closes it, and its volume can be 5% too small. It also binds trivalent Eu too weakly, by about 0.6 eV for each Eu atom beyond its usual error, in our test against measurement.", "Beside the open 4f shell of trivalent Ce, Eu or Yb, the gap in r²SCAN usually opens at the 4f levels, and was 4 to 8 times too narrow in our tests on five oxides.", "r²SCAN can choose the wrong magnetic order, or give one to a crystal that really has none."], "caution": "Some of these results are doubtful; see the notes after them.", "values": {"formation_energy_eV_per_atom": -2.989, "energy_above_hull_meV_per_atom": 35, "cohesive_energy_eV_per_atom": 6.37, "band_gap_eV": 0.22, "gap_is_direct": false, "least_direct_gap_eV": 0.33, "density_g_per_cm3": 5.91, "volume_Å3_per_atom": 11.85, "magnetic_order": "ferromagnetic", "kind_of_order_is_decided_in_this_method": true, "net_moment_μB_per_formula_unit": 6.0, "dimensions_of_bonding": 3, "is_polar": false, "nearest_neighbours_Å": {"B–O": 1.35, "Eu–O": 2.26}, "neighbours": {"Eu1": "8 O at 2.28 to 2.69 Å [1 more O at 3.38 Å]", "Eu2": "8 O at 2.26 to 2.63 Å", "B1 and B2": "3 O at 1.35 to 1.40 Å", "O1": "1 B at 1.35 Å and 2 Eu at 2.28 and 2.40 Å", "O2, O3, O4 and O5": "1 B at 1.38 to 1.40 Å and 3 Eu at 2.37 to 2.63 Å", "O6": "1 B at 1.35 Å and 2 Eu at 2.26 and 2.69 Å"}, "shortest_distances_of_other_pairs_Å": {"Eu–B": 2.81, "Eu–Eu": 3.79}, "lowest_mixture_of_other_formulas": [{"formula": "Eu2B4O9", "space_group": "P-1", "share_of_atoms": 0.75, "formation_energy_eV_per_atom": -2.868, "structure_is_by_analogy": true}, {"formula": "Eu2O3", "space_group": "Ia-3", "share_of_atoms": 0.25, "formation_energy_eV_per_atom": -3.137}], "energy_above_that_mixture_meV_per_atom": -54}, "measured": ["Measured at an unlisted temperature: a = 6.220 Å, b = 6.468 Å, c = 6.477 Å, α = 93.07°, β = 107.78° and γ = 108.00° (Corbel et al., Journal of Alloys and Compounds, 1999; COD 1511113). The relaxed volume is 1.8% larger. In the measured cell, the relaxed fractional coordinates put every atom within 0.11 Å of its measured place.", "Measured: volume 11.64 Å³/atom (diffraction)."], "structure": {"cell": {"a": 6.257, "b": 6.471, "c": 6.483, "alpha": 92.96, "beta": 106.98, "gamma": 107.3}, "sites": [["Eu", "2i", 0.0462, 0.3363, 0.2664], ["Eu", "2i", 0.4427, 0.2223, 0.8142], ["B", "2i", 0.0198, 0.7797, 0.2405], ["B", "2i", 0.4882, 0.266, 0.2769], ["O", "2i", 0.0365, 0.0338, 0.7752], ["O", "2i", 0.0892, 0.369, 0.6441], ["O", "2i", 0.1493, 0.7124, 0.1286], ["O", "2i", 0.3774, 0.3829, 0.1311], ["O", "2i", 0.3786, 0.8378, 0.7975], ["O", "2i", 0.4465, 0.2537, 0.469]], "relaxed_in": "r²SCAN", "before_relaxation": {"source": "a measured one from the Crystallography Open Database", "space_group": "P-1", "cell": {"a": 6.22, "b": 6.468, "c": 6.477, "alpha": 93.07, "beta": 107.78, "gamma": 108}, "sites": [["Eu", "2i", 0.0592, 0.3468, 0.2717], ["Eu", "2i", 0.4386, 0.2176, 0.813], ["B", "2i", 0.023, 0.787, 0.242], ["B", "2i", 0.493, 0.272, 0.278], ["O", "2i", 0.027, 0.0241, 0.7684], ["O", "2i", 0.0891, 0.3632, 0.6444], ["O", "2i", 0.1502, 0.7178, 0.1276], ["O", "2i", 0.3761, 0.3831, 0.1302], ["O", "2i", 0.3768, 0.8353, 0.7979], ["O", "2i", 0.4622, 0.2687, 0.4749]]}}, "notes_on_the_results": {"notes": ["DFT reaches this structure both by itself and after a learned potential has taken the relaxation's first steps. No distortion of lower symmetry was looked for, except any that an order of spins or orbitals brings, so the crystal may be unstable against one.", "Through its 8 O, each Eu shares edges with 6 Eu and 2 B, and corners with 2 Eu and 4 B. Through its 3 O, each B shares edges with 2 Eu, and corners with 4 Eu.", "The formation energy is relative to distorted bcc Eu (antiferromagnetic in r²SCAN), α-rhombohedral B and O₂ molecules.", "The crystal lies 35 meV per atom above another structure of this formula, one built by analogy with a form of GdBO₃, in space group C2/c. That structure has a formation energy of −3.024 eV per atom and 11.5 Å³ per atom, and is listed with 30 atoms in its primitive cell. On its own mesh of k-points, that structure's gap is 0.5 eV in r²SCAN (a full calculation may find another magnetic order, and a gap that differs by about 1 eV).", "Its Eu has a moment of about 6 μB, which marks it as trivalent, or nearly so. The real trivalent ion has no moment in its ground state, since its orbital moment, which is left out here, cancels its spin. r²SCAN also puts its one empty majority-spin 4f level at or just above the Fermi level, which closes any real gap or makes it far too narrow.", "The band gap is indirect, from Γ to the zone-boundary point k = (0.5, −0.5, 0). Both edges of the gap belong to the majority spin. The least direct gap within one spin lies at a point near k = (0.02, 0.28, −0.02). Here k is in the reciprocal axes of the conventional cell."]}, "run_times": {"relaxation_and_ground_state": ["r²SCAN single point, 46 runs (spin-polarised): from 11 s (20 atoms, 96 k-points, light settings) to 57 s (40 atoms, 90 k-points) on 16 vCPUs (AMD EPYC), summing to 17 min.", "r²SCAN relaxation, 2 runs (20 atoms, spin-polarised): 18 s (48 k-points, 5 steps) and 46 s (96 k-points, 7 steps) on 16 vCPUs.", "r²SCAN single point with band energies, 2 runs (20 atoms, 180 k-points, spin-polarised): 41 s (bands at 29 k-points) and 76 s (bands at 314 k-points) on 16 vCPUs (AMD EPYC).", "Together these used 5.3 vCPU-hours."]}}